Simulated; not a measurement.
{"formula": "Ca8P5Cl", "space_group": "I-4", "property": "effective masses", "method": {"name": "r²SCAN without spin–orbit coupling or phonons, as the bare bands' conductivity masses, averaged over each edge's carriers at 300 K", "program": "The DFT code and BoltzTraP2 26.3.1", "known_error": "In our tests against HSE06 with spin–orbit coupling, r²SCAN's mean masses were 8% off for the electrons of 12 semiconductors and 13% off for the holes of nine, which were mostly too light."}, "notes": ["A carrier's mass is the harmonic mean over directions.", "The distance to the next band is the least at one k-point, among the states within 0.1 eV of the edge.", "The remaining notes are on the crystal's structure and ground state.", "The gap in r²SCAN is typically 20 to 30% too narrow, by our tests."], "structure": {"cell": {"a": 8.742, "c": 8.741}, "sites": [["Ca", "8g", 0.0705, 0.1719, 0.3069], ["Ca", "8g", 0.0707, 0.3093, 0.9288], ["P", "2a", 0, 0, 0], ["P", "8g", 0.1335, 0.2488, 0.6186], ["Cl", "2c", 0, 0.5, 0.25]], "relaxed_in": "r²SCAN", "starting_structure": "a calculated one from the Alexandria database"}, "values": {"electron_mass_mₑ": 1.2, "electron_masses_by_direction_mₑ": {"in the ab plane": 2.7, "along c": 0.58}, "electron_density_of_states_mass_mₑ": 2.5, "effective_density_of_conduction_states_at_300_K_per_cm3": 9.7e+19, "conduction_bottom_at": "Γ", "distance_to_the_next_conduction_band_eV": 0.05, "hole_mass_mₑ": 0.78, "hole_masses_by_direction_mₑ": {"in the ab plane": 0.7, "along c": 1.0}, "hole_density_of_states_mass_mₑ": 1.3, "effective_density_of_valence_states_at_300_K_per_cm3": 3.6e+19, "valence_top_at": "Γ", "distance_to_the_next_valence_band_eV": 0.0}, "ground_state": {"method": "r²SCAN", "program": "dft", "energy_above_hull_meV_per_atom": 0, "magnetic_order": "none"}, "notes_on_the_results": {"notes": ["Two bands meet at the valence top, to within 5 meV."]}, "run_times": {"this_property": ["r²SCAN single point with band energies (14 atoms, 3×3×3 k-mesh, bands at 32 k-points): 16 s on 4 vCPUs (AMD EPYC).", "r²SCAN single point with band energies, 5 runs (14 atoms, 3×3×3 k-mesh): from 18 s (bands at 215 k-points) to 28 s (bands at 320 k-points) on 16 vCPUs, summing to 2.0 min.", "BoltzTraP2, band interpolation and Boltzmann transport (14 atoms, 9 bands, 635 irreducible k-points): 20 s on 4 vCPUs (Intel Xeon).", "Together these used 34 vCPU-minutes."]}}